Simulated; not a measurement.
{"step": "cyclo[CH(SiI2)CHCHCHCH]* → cyclo[CH(SiI)CHCHCHCH]* + I*", "face": "IrSi(011)", "about": "Part of a network of reactions for the thermal atomic layer deposition of IrSi on itself. The slab was cut from the crystal at rev-vdW-DF2's lattice (a = 5.556, b = 3.295, c = 6.265 Å), and is 7.4 Å thick, with its lowest 50% of atoms held and Si outermost. In rev-vdW-DF2 it had the lowest surface energy, by only 1 to 3%, of 38 endings of 9 low-index faces that aren't polar, each in its smallest cell, at chemical potentials midway between those of the film's equilibria with its two neighbouring solids. In rev-vdW-DF2's tests of this slab with Cl, CO and an adatom, a finer k-mesh than the energies' moved an energy of adsorption by up to 0.03 eV (1.6%), and more held layers by 0.07 eV (4.1%), where the percentages are of those energies' mean size.", "method": "Plane-wave PAW DFT in our DFT code. rev-vdW-DF2 made the structures and vibrations, from starts that learned potentials proposed, and r²SCAN+rVV10, optB88-vdW and RPBE are single points on those structures. optB88-vdW is close kin to rev-vdW-DF2, so their agreement shows little, and RPBE has no dispersion, so it binds large fragments too weakly. A star marks what is adsorbed. Each fragment is alone in its cell on a clean face, where a film that grows is crowded and rough. Energies are electronic, with no zero-point energy unless they say so. The slab is Ir48Si48, with its lowest 48 atoms held, in a cell of 1.57 nm² by 25 Å, with a dipole correction. Its k-mesh is 2×2 shifted for structures and 2×2 shifted for energies, which are extrapolated from a Gaussian smearing of 0.2 eV. Each energy had a search for lower electronic states. rev-vdW-DF2's also tested for a magnet, and the other methods have spin only where it found one. Wavenumbers are with the slab held still, so by the reduced mass the stretch of a bond to one of its atoms is too low, by up to about half where that atom is much the lighter. Reactants and products are each at their lowest found, and apart, from runs that aren't among those timed here. Atoms count as bonded within 1.22 times the sum of their covalent radii plus 0.1 Å, and hollows of different stacking aren't told apart.", "search": "The learned potential PET-MAD began 18 scans and 40 guesses with the bonds half made, and refined the lowest, which it also tried at 24 other places. Another learned potential climbed from 32 copies of the lowest tops. DFT tried 3 of the lowest paths, and a lower one may exist. Moves between sites and conformers are taken to be faster than the step. One calculator jumped between all these structures, which is the likely cause of any warning on its trajectory's energy.", "known_errors": ["Against 15 barriers of small molecules on Ru, Rh, Ir and NiAl, derived from measurements (three are those of functionals that match molecular beams, one of them RPBE), the mean absolute error was 0.41 eV (46% of the mean size) in rev-vdW-DF2, 0.50 (55%) in r²SCAN+rVV10, 0.35 (39%) in optB88-vdW and 0.16 (18%) in RPBE. On average rev-vdW-DF2 put the 7 from the gas 0.56 eV (77%) too low, the 5 splittings on the surface 0.29 eV (31%) too low and the 3 recombinations 0.28 eV (22%) too high. In rev-vdW-DF2, 29 differences between them of over 0.2 eV (0.87 on average) were 58% off, and 86% had the right sign. So rev-vdW-DF2 missed our pass mark (0.2 eV and 25%, with differences under 50% off and 85% right in sign). RPBE met it. Trends between faces are barely tested. No measured case had a halogen, a precursor or a large ligand, or was on Mo or a silicide.", "A random 162 steps were searched again on PET-MAD alone, about three times as hard and from another seed. In rev-vdW-DF2 its top was over 0.1 eV lower (about 14% of a typical barrier) in 24, and that much higher in 11. Only 10 of the lower ones were converged saddles that lead to the products, and those were at most 0.5 eV lower.", "As a test of the program alone, VASP made r²SCAN+rVV10 single points on the same structures for 1099 steps of smaller fragments without spin. Its barriers differed from our DFT code's by a mean 0.004 eV (0.6% of their mean size), and by at most 0.03."], "outcome": "The top is a saddle that was converged on DFT's forces, with a negative curvature along its mode. DFT relaxations from its two sides gave the structures before and after it. Those could stop at 0.05 eV/Å, so either may be a shelf and no true minimum.", "top_above_the_reactants_eV": {"rev-vdW-DF2": 0.12, "r²SCAN+rVV10": 0.18, "optB88-vdW": 0.11, "RPBE": 0.06, "range": "0.12 eV, 102% of their mean size (0.07 eV without RPBE)"}, "reaction_energy_eV": {"rev-vdW-DF2": -0.1, "r²SCAN+rVV10": -0.25, "optB88-vdW": -0.01, "RPBE": -0.34, "range": "0.33 eV, 189% of their mean size (0.24 eV without RPBE)", "signs": "too near zero to tell"}, "rates": {"about": "By transition-state theory, at kT/h over the highest in free energy of the top and the two sides, with no tunnelling, diffusion or count of equivalent paths. Where two fragments meet, a constant is per site, and is to be multiplied by both coverages. The adsorbate's atoms vibrate harmonically on a rigid slab, with imaginary modes and those under 50 cm⁻¹ raised to that, which understates the entropy of what is loosely bound.", "°C": [200, 300, 400], "forward": {"rev-vdW-DF2_zero_point_change_to_the_top_eV": -0.01, "rev-vdW-DF2_prefactor_over_the_top_at_300_°C_per_s": "2.3e+12", "log10_rate_constant_per_s": {"rev-vdW-DF2": [11.2, 11.4, 11.6], "r²SCAN+rVV10": [10.6, 10.9, 11.1], "optB88-vdW": [11.2, 11.5, 11.6], "RPBE": [11.8, 11.9, 12.0], "range": [1.2, 1.0, 0.9], "range_without_RPBE": [0.6, 0.6, 0.5]}}, "backward": {"rev-vdW-DF2_zero_point_change_to_the_top_eV": -0.02, "rev-vdW-DF2_prefactor_over_the_top_at_300_°C_per_s": "3.5e+12", "log10_rate_constant_per_s": {"rev-vdW-DF2": [10.4, 10.8, 11.1], "r²SCAN+rVV10": [8.2, 9.0, 9.6], "optB88-vdW": [11.4, 11.6, 11.8], "RPBE": [8.5, 9.3, 9.8], "range": [3.2, 2.6, 2.2], "range_without_RPBE": [3.2, 2.6, 2.2]}}}, "in_rev-vdW-DF2": {"apart": {"cyclo[CH(SiI2)CHCHCHCH]*": "Si to 2 Ir; I to 1 Ir; C to 1 Si (×2); C to 1 Ir (×2)", "I*": "I to 1 Si", "cyclo[CH(SiI)CHCHCHCH]*": "I to 1 Si; Si to 2 Ir; C to 1 Ir (×3); C to 1 Si"}, "along_the_path": {"before": {"eV_against_the_top_on_the_structures_mesh": -0.13, "parting_I1–Si2_Å": 2.56, "bonded": "Si to 2 Ir; I to 1 Ir; C to 1 Si (×2); C to 1 Ir (×2)"}, "top": {"eV_against_the_top_on_the_structures_mesh": 0.0, "parting_I1–Si2_Å": 3.13, "bonded": "I to 1 Ir and 1 Si; Si to 2 Ir; I to 1 Ir; C to 1 Si (×2); C to 1 Ir"}, "after": {"eV_against_the_top_on_the_structures_mesh": -0.01, "parting_I1–Si2_Å": 3.48, "bonded": "I to 1 Ir and 1 Si; Si to 2 Ir; I to 1 Ir; C to 1 Si (×2); C to 1 Ir"}}, "at_the_top": {"bonds_to_the_slab_Å": {"I1–Si(s)": [2.9], "I1–Ir(s)": [2.96], "Si2–Ir(s)": [2.33, 2.45], "I3–Ir(s)": [3.09], "C6–Si(s)": [1.94], "C10–Ir(s)": [2.44], "C12–Si(s)": [1.94]}, "own_bonds_Å": {"I1–Si2": 3.13, "Si2–I3": 2.59, "Si2–C4": 1.93, "C4–C6": 1.55, "C6–C8": 1.51, "C8–C10": 1.39, "C4–C12": 1.58, "C10–C12": 1.52}, "bader_charge_e": -0.69, "bader_charges_e": {"I1": -0.28, "Si2": 1.64, "I3": -0.35, "C4": -0.6, "C6": -0.58, "C8": -0.09, "C10": -0.09, "C12": -0.59}, "work_function_eV": {"clean": 4.95, "with_it": 4.55}, "d_band_centre_of_the_bonded_atoms_when_clean_eV": -2.13, "largest_move_of_a_slab_atom_Å": 0.36, "wavenumbers_cm-1": "24i 35 44 58 81 91 135 169 226 229 299 345 362 376 515 619 686 733 738 762 838 878 891 930 975 978 1011 1063 1079 1139 1211 1220 1287 1433 2959 2989 3009 3084 3105", "structure_Å": "I1 0.00 0.00 2.46; Si2 -0.84 2.73 1.18; I3 0.78 4.45 2.25; C4 -2.33 3.12 2.34; H5 -2.06 3.06 3.40; C6 -3.54 2.22 2.01; H7 -3.70 1.39 2.71; C8 -4.70 3.17 1.85; H9 -5.74 2.86 1.88; C10 -4.27 4.48 1.75; H11 -4.93 5.35 1.80; C12 -2.77 4.60 1.98; H13 -2.50 5.32 2.76; Ir(s) 0.34 1.13 -0.25; Si(s) 1.09 -1.24 0.07; Ir(s) -1.72 2.95 -0.96; Ir(s) 0.00 5.45 -0.57; Si(s) -3.60 1.72 0.14; Ir(s) -4.38 3.94 -0.62; Si(s) -2.32 5.14 0.18"}}, "run_times": ["a search for a fragment's poses with the learned potential PET-MAD (109 atoms): 1,337 s on 16 vCPUs (Intel Xeon).", "a search for a step's saddles with the learned potential PET-MAD (109 atoms): 1,089 s on 16 vCPUs (AMD EPYC).", "rev-vdW-DF2 search for a saddle and its ends in our DFT code, with the learned potential PET-MAD choosing the steps, 2 runs (109 atoms): 420 to 571 s each on 16 vCPUs (AMD EPYC).", "rev-vdW-DF2 relaxation of a slab in our DFT code (96 atoms): 55 s on 16 vCPUs (AMD EPYC).", "rev-vdW-DF2 single point on a slab in our DFT code, with a search for lower electronic states, 3 runs (96 to 109 atoms): 29 to 320 s each on 16 vCPUs (AMD EPYC).", "r²SCAN+rVV10 single point on a slab in our DFT code, with a search for lower electronic states, 2 runs (96 to 109 atoms): 116 to 194 s each on 16 vCPUs (AMD EPYC, Intel Xeon).", "optB88-vdW single point on a slab in our DFT code, with a search for lower electronic states, 2 runs (96 to 109 atoms): 31 to 42 s each on 16 vCPUs (AMD EPYC).", "RPBE single point on a slab in our DFT code, with a search for lower electronic states, 2 runs (96 to 109 atoms): 21 to 73 s each on 16 vCPUs (AMD EPYC).", "searches for saddles and their ends with a learned potential, and not DFT (109 atoms): 23 s on one shared H100.", "rev-vdW-DF2 force constants of an adsorbate by finite differences in our DFT code, 3 runs (109 atoms): 453 to 1,436 s each on 16 vCPUs (AMD EPYC, Intel Xeon)."]}